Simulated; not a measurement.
{"formula": "RuS2", "space_group": "Pnnm", "property": "band gap under pressure", "method": {"name": "r²SCAN, from cells of slightly less and more volume with the shape and atoms relaxed, at 0 K", "program": "dft", "known_error": "In our tests of r²SCAN on nine mostly stiff crystals without moments, the gap's dE/d ln V was on average 1.0 eV from the measured one and its dE/dP 7 meV per GPa, though a soft crystal's error per GPa can be many times that."}, "caution": "Some of these results are doubtful; see the notes after them.", "structure": {"cell": {"a": 4.563, "b": 5.648, "c": 3.579}, "sites": [["Ru", "2a", 0, 0, 0], ["S", "4g", 0.1969, 0.3824, 0]], "relaxed_in": "r²SCAN", "starting_structure": "a calculated one from the Alexandria database"}, "values": {"gap_slope_with_pressure_meV_per_GPa": 7.3, "gap_slope_with_log_volume_eV": -1.26, "least_direct_gap_slope_with_log_volume_eV": -0.9, "hydrostatic_bulk_modulus_GPa": 172}, "ground_state": {"method": "r²SCAN", "program": "dft", "energy_above_hull_meV_per_atom": 31, "band_gap_eV": 0.97, "magnetic_order": "none"}, "notes_on_the_results": {"notes": ["With 2% less and more volume (steps of 0.02 in ln V), and the shape and atoms relaxed, the pressure changes by +3.60 and −3.27 GPa, which is a bulk modulus of 172 GPa. Each 1% of volume changes a by 0.39%, b by 0.31% and c by 0.31%.", "The r²SCAN gap changes by +24 meV when squeezed and by −26 meV when stretched, so dE/d ln V is −1.26 eV and dE/dP is 7.3 meV per GPa.", "The least direct gap changes by +16 meV when squeezed and by −20 meV when stretched, so its dE/d ln V is −0.90 eV and its dE/dP is 5.2 meV per GPa.", "A slope of under 1 eV in the volume is within the method's error, so even its sign is unsure.", "The remaining notes are on the crystal's structure and ground state.", "The crystal lies 31 meV per atom above another structure of this formula, a measured one (COD 9016356) in space group Pa-3.", "At its size, the gap in r²SCAN is typically 20 to 40% too narrow, by our tests, and can be under half the real one."]}, "run_times": {"this_property": ["r²SCAN relaxation in a fixed cell, 6 runs (6 atoms, 400 k-points): from 8 s (1 step) to 12 s (3 steps) on 4 vCPUs (Intel Xeon), summing to 62 s.", "r²SCAN single point with band energies, 3 runs (6 atoms, bands at 75 k-points): from 6 s (96 k-points) to 9 s (240 k-points) on 4 vCPUs (Intel Xeon), summing to 22 s.", "Together these used 5.6 vCPU-minutes."]}}